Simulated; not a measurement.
{"formula": "SbSe2", "space_group": "C2/m", "property": "dielectric response", "method": {"name": "r²SCAN perturbation theory for the field, and r²SCAN+rVV10 finite displacements for the vibrations, at 0 K", "program": "dft", "known_error": "In our tests against measurements, in r²SCAN, electronic permittivities of main-group and closed-shell compounds were typically 4% too high (65 crystals), and static ones over 40 were from 6 to 130% too high, the largest worst (8, mostly measured at room temperature)."}, "notes": ["In our tests on crystals that have gaps under 1.5 eV and no Pb or Bi, the electronic permittivity was up to 40% off.", "The indices and the reflectance, at normal incidence, hold well below the gap and above the vibrations, and the polarisability is by Clausius and Mossotti's relation. A single permittivity is a mean over directions, and the single index and the reflectance follow from the mean electronic permittivity. The principal indices are listed lowest first, and the birefringence is their spread.", "Tensors have x along a and y in the plane of a and b, and a Born tensor is that of the atom at its site's listed position, with a row for each direction of the field. An element's sites are numbered in the structure's order.", "The listed frequencies are harmonic, at Γ and transverse, with each degenerate set given once. Stability away from Γ wasn't calculated.", "The values leave out spin–orbit coupling.", "The remaining notes are on the crystal's structure and ground state.", "Without spin–orbit coupling, a narrow gap in r²SCAN+rVV10 of a compound of Sb, Te, Hg or Tl can be too wide as well as too narrow."], "caution": "Some of these results are doubtful; see the notes after them.", "values": {"static_permittivity": 122, "electronic_permittivity": 14.3, "ionic_permittivity": 107, "refractive_index": 3.78, "principal_refractive_indices": [2.989, 4.013, 4.231], "birefringence": 1.242, "reflectance_below_the_gap": 0.339, "electronic_polarisability_Å3_per_formula_unit": 16.0, "static_permittivity_tensor": [[26.4, 0, 0.7], [0, 327, 0], [0.7, 0, 11.1]], "electronic_permittivity_tensor": [[16.1, 0, 0.11], [0, 17.9, 0], [0.11, 0, 8.93]], "born_charges_e": [{"site": "Sb1", "mean": 4.58, "tensor": [[4.43, 0, -0.76], [0, 7.3, 0], [-0.41, 0, 2.02]]}, {"site": "Sb2", "mean": 4.62, "tensor": [[4.45, 0, 0.53], [0, 7.14, 0], [0.33, 0, 2.29]]}, {"site": "Se1", "mean": -2.69, "tensor": [[-3.15, 0, 0.3], [0, -3.72, 0], [-0.31, 0, -1.22]]}, {"site": "Se2", "mean": -2.81, "tensor": [[-2.96, 0, 0.14], [0, -4.24, 0], [0.63, 0, -1.21]]}, {"site": "Se3", "mean": -1.74, "tensor": [[-1.25, 0, 1.54], [0, -3.22, 0], [0.41, 0, -0.73]]}, {"site": "Se4", "mean": -1.97, "tensor": [[-1.51, 0, -1.74], [0, -3.25, 0], [-0.65, 0, -1.15]]}], "infrared_active_frequencies_cm-1": [22, 28, 37, 52, 62, 85, 92, 115, 120, 129, 139, 154, 155, 219, 229], "permittivity_that_each_adds": [9.86, 0.29, 85.7, 0.31, 7.47, 0.05, 0.02, 0.05, 0.06, 0.87, 0.03, 1.7, 0.7, 0.16, 0.03], "other_optical_frequencies_cm-1": [44, 48, 54, 62, 67, 88, 109, 121, 137, 141, 154, 162, 164, 168, 211, 216, 257, 261], "highest_polar_longitudinal_frequency_cm-1": 230}, "structure": {"cell": {"a": 16.319, "b": 4.06, "c": 12.188, "beta": 125.35}, "sites": [["Sb", "4i", 0.1191, 0, 0.4163], ["Sb", "4i", 0.1879, 0, 0.076], ["Se", "4i", 0.1635, 0, 0.8455], ["Se", "4i", 0.2913, 0, 0.6509], ["Se", "4i", 0.4119, 0, 0.4441], ["Se", "4i", 0.4672, 0, 0.0652]], "relaxed_in": "r²SCAN+rVV10", "starting_structure": "a calculated one from the Alexandria database"}, "ground_state": {"method": "r²SCAN+rVV10", "program": "dft", "energy_above_hull_meV_per_atom": 0, "magnetic_order": "none"}, "notes_on_the_results": {"notes": ["Light that passes straight through the layers has indices of 4.013 and 4.231, which differ by 0.218. The least direct gap is only 0.96 eV in r²SCAN+rVV10, whose gaps are usually too narrow, so the electronic permittivity and the figures that grow with it may be too large. In our tests r²SCAN's ε∞ was 7% above measurement in GaAs, but 29% in Cu₂O, whose band edge has d states.", "For a field straight across the layers the static permittivity is 11.1. Of the 107 that the ions add to the mean permittivity, 85.7 comes from the vibration at 37 cm⁻¹ (kinetic energy 60% Sb and 40% Se) and 9.86 from that at 22 cm⁻¹ (62% Sb and 38% Se). The polar vibrations' mean frequency, weighted by what each adds and taken over inverse squares, is 35 cm⁻¹.", "The lowest optical vibration's kinetic energy is 62% Sb and 38% Se, and the highest one's 100% Se.", "The structure's symmetry forbids piezoelectricity.", "The remaining notes are on the crystal's structure and ground state.", "Learned potentials relaxed some other structures of this formula and put them higher, and DFT didn't calculate them, so one may still be lower."]}, "run_times": {"this_property": ["r²SCAN+rVV10 finite-difference Γ-point phonons with their ground state, 2 runs (12 atoms): 2.9 min (81 k-points) and 8.0 min (300 k-points) on 16 vCPUs (AMD EPYC).", "r²SCAN DFPT permittivity and Born charges with their ground state (12 atoms, 81 k-points, 375-point k-mesh for the density and further k-points of its own for the field's response): 11 s on one H100 GPU.", "Together these used 2.9 vCPU-hours and 11 s of an H100."]}}